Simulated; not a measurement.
{"formula": "ZnGeP2", "space_group": "I-42d", "property": "Seebeck coefficient against doping and temperature", "of": {"carriers": "electrons"}, "method": {"name": "Boltzmann equation at a constant relaxation time, on HSE06's bands with spin–orbit coupling, as our own script fitted them to its levels and r²SCAN's", "program": "The DFT code and BoltzTraP2 26.3.1", "known_error": "In our only tests with gaps over 1 eV in r²SCAN, on three oxides and TiCoSb, whose gaps reach 2.2 eV, it fell short of all 14 measured coefficients, typically by a third."}, "notes": ["Each mass is that of one parabolic band with as many electrons and the same conductivity or Seebeck coefficient.", "The values without an axis are for grains of all orientations side by side.", "While one sign of carrier conducts, the coefficient depends on how the relaxation time changes with energy, and not on its length. The second set of values has scattering in proportion to the density of states, which in doped crystals missed measurements by more, nearly always falling short, and sometimes had the wrong sign.", "Doping only moves the Fermi level in the static crystal's bands, which is crude at 10²¹ per cm³. Phonon drag and polarons are left out, and whether the crystal can be so doped or so heated isn't calculated.", "The remaining notes are on the crystal's structure and ground state.", "The gap in r²SCAN is typically 20 to 30% too narrow, by our tests."], "caution": "The crystal's structure or ground state is in some doubt; see the notes after the results.", "structure": {"cell": {"a": 5.447, "c": 10.73}, "sites": [["Zn", "4a", 0, 0, 0], ["Ge", "4b", 0, 0, 0.5], ["P", "8d", 0.2542, 0.25, 0.125]], "relaxed_in": "r²SCAN", "starting_structure": "a measured one from the Crystallography Open Database"}, "values": {"net_doping_per_cm3": [1e+18, 1e+19, 1e+20, 1e+21], "seebeck_coefficient_microvolt_per_K": {"300 K": [-488, -293, -121, -58], "600 K": [-602, -405, -223, -106], "900 K": [-683, -486, -296, -144]}, "seebeck_coefficient_with_scattering_by_density_of_states_microvolt_per_K": {"300 K": [-439, -244, -73, -26], "600 K": [-526, -329, -144, -46], "900 K": [-588, -390, -201, -69]}, "seebeck_coefficient_by_axis_microvolt_per_K": {"a": {"300 K": [-487, -291, -120, -63], "600 K": [-608, -412, -232, -113], "900 K": [-694, -496, -307, -151]}, "c": {"300 K": [-490, -295, -122, -49], "600 K": [-594, -396, -212, -93], "900 K": [-667, -469, -279, -131]}}, "conductivity_over_relaxation_time_1e18_per_ohm_m_s": {"300 K": [0.075, 0.75, 6.8, 58], "600 K": [0.066, 0.66, 6.3, 58], "900 K": [0.061, 0.61, 6.0, 56]}, "conductivity_over_relaxation_time_by_axis_1e18_per_ohm_m_s": {"a": {"300 K": [0.065, 0.64, 5.8, 56], "600 K": [0.057, 0.57, 5.5, 56], "900 K": [0.055, 0.55, 5.5, 55]}, "c": {"300 K": [0.096, 0.96, 8.9, 62], "600 K": [0.083, 0.83, 7.9, 61], "900 K": [0.073, 0.72, 7.0, 58]}}, "undoped_seebeck_coefficient_microvolt_per_K": {"900 K": -10}, "undoped_seebeck_coefficient_with_scattering_by_density_of_states_microvolt_per_K": {"900 K": 104}, "undoped_seebeck_coefficient_by_axis_microvolt_per_K": {"a": {"900 K": 42}, "c": {"900 K": -100}}, "undoped_conductivity_over_relaxation_time_1e18_per_ohm_m_s": {"900 K": 9.4e-05}, "undoped_conductivity_over_relaxation_time_by_axis_1e18_per_ohm_m_s": {"a": {"900 K": 8.9e-05}, "c": {"900 K": 0.0001}}, "undoped_carriers_of_each_sign_per_cm3": {"900 K": 770000000000000.0}, "fermi_level_above_the_conduction_band_bottom_eV": {"300 K": [-0.08, -0.02, 0.07, 0.27], "600 K": [-0.23, -0.11, 0.03, 0.25], "900 K": [-0.4, -0.22, -0.03, 0.23]}, "conductivity_mass_in_electron_masses": {"300 K": [0.37, 0.38, 0.41, 0.48], "600 K": [0.43, 0.43, 0.45, 0.49], "900 K": [0.46, 0.46, 0.47, 0.5]}, "seebeck_mass_in_electron_masses": {"300 K": [0.96, 0.96, 0.98, 2.0], "600 K": [1.2, 1.2, 1.3, 1.9], "900 K": [1.4, 1.5, 1.5, 1.9]}, "highest_power_factor_over_relaxation_time_1e10_W_per_m_K2_s": {"300 K": 20, "600 K": 65, "900 K": 120}, "doping_at_that_power_factor_per_cm3": {"300 K": 1e+21, "600 K": 1e+21, "900 K": 1e+21}, "seebeck_coefficient_at_that_power_factor_microvolt_per_K": {"300 K": -58, "600 K": -106, "900 K": -144}, "with_a_coefficient_of_at_least_100_microvolt_per_K": {"highest_power_factor_over_relaxation_time_1e10_W_per_m_K2_s": {"300 K": 10}, "doping_at_that_power_factor_per_cm3": {"300 K": 7e+19}, "seebeck_coefficient_at_that_power_factor_microvolt_per_K": {"300 K": -142}}, "gap_of_these_bands_eV": 1.87}, "ground_state": {"method": "r²SCAN", "program": "dft", "energy_above_hull_meV_per_atom": 0, "magnetic_order": "none"}, "notes_on_the_results": {"notes": ["The bands are r²SCAN's, corrected by a fit to HSE06's own levels at 54 k-points. Near the edges the fit misses a point that is left out of it by about 8 meV, on average.", "The bands have a gap of 1.87 eV, against a gap of 1.42 eV in r²SCAN with spin–orbit coupling.", "Within 0.3 eV of their bottom, the conduction bands have minima at a point near k = (0.14, 0, 1) (4 valleys), at Γ (one valley, 0.15 eV higher), at the zone-boundary point k = (0.5, 0.5, 0) (2 valleys, shared by 2 bands, 0.17 eV higher) and at the zone-boundary point k = (0, 0, 1) (one valley, shared by 2 bands, 0.25 eV higher). Here k is in the reciprocal axes of the conventional cell. Valleys with a barrier of under 15 meV between them count as one. Where two bands cross, the interpolation can make the crossing look like a valley.", "The sums count the calculated bands' states within 1.2 eV of the band edges, with BoltzTraP2's limit on the Fermi function's argument (fd._FD_XMAX) set to 60. For the second set, our script finds the mean squared velocity at each energy in bins of 0.005 meV, on up to eight randomly shifted k-meshes.", "BoltzTraP2 interpolated the bands from 390 k-points that symmetry leaves distinct, and misses further points near the edges by about 1 meV. As a check, the sums were repeated with those further points in the interpolation, with other random shifts. That changes the given tables of Seebeck coefficients and conductivities by 2% or less, with a coefficient's size taken as at least 86 μV/K and at most 500.", "The undoped values hang on the gap, and the coefficient above all on the assumption that electrons and holes have the same relaxation time. At 900 K the two sets disagree even in its sign, so the bands alone don't settle it. At 900 K they hold only for a perfect crystal, since a real one's defects can outnumber so few carriers. At 300 and 600 K so few carriers cross the gap that they aren't given.", "The highest power factor is sought among the dopings of 10¹⁷ to 10²¹ per cm³ that give the coefficient the carriers' own sign, and leave the Fermi level within 0.5 eV of the gap. At 300, 600 and 900 K it is still rising at one of those limits. At 300 K its coefficient is under 100 μV/K in size, so the carriers' own conduction of heat would leave a poor thermoelectric.", "The remaining notes are on the crystal's structure and ground state.", "Learned potentials relaxed some other structures of this formula and put them higher, and DFT didn't calculate them, so one may still be lower."]}, "run_times": {"this_property": ["r²SCAN+SOC single point with band energies, 5 runs (8 atoms, 75 k-points): from 11 s (bands at 30 k-points) to 65 s (bands at 130 k-points) on 16 vCPUs, summing to 2.9 min.", "r²SCAN+SOC single point with band energies, 2 runs (8 atoms, 75 k-points): 52 s (bands at 9 k-points) and 58 s (bands at 8 k-points) on 4 vCPUs (Intel Xeon).", "Gaussian-process model of a hybrid's correction to the bands, 3 runs: 2 to 4 s each on 4 vCPUs (AMD EPYC), summing to 9 s.", "HSE06+SOC single point with band energies, 2 runs (8 atoms, 32 k-points, light settings): 6.5 min (bands at 20 k-points) and 19 min (bands at 26 k-points) on 16 vCPUs.", "BoltzTraP2, band interpolation and Boltzmann transport, 2 runs (8 atoms, 16 bands): 48 s (390 irreducible k-points) and 48 s (426 irreducible k-points) on 4 vCPUs (AMD EPYC).", "BoltzTraP2, band interpolation and search for valleys (8 atoms, 16 bands, 390 irreducible k-points): 19 s on 4 vCPUs (AMD EPYC).", "Together these used 7.8 vCPU-hours."]}}